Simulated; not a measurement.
{"formula": "PdSe2", "space_group": "Pbcn", "property": "relaxed structure and formation energy", "method": {"name": "r²SCAN", "program": "dft", "known_error": "On compounds other than oxides and halides in our tests, it missed measured formation enthalpies by 0.06 eV per atom and volumes by 1.6% on average. Its competing phases and elements may have used any of our builds. Put on one zero, their energies agreed within 0.13 meV per atom in nine of ten, but about one magnetic run in fifty ended in another state."}, "notes": ["A learned potential took the relaxation's first steps, and DFT finished it. No distortion of lower symmetry was looked for, except any that an order of spins or orbitals brings, so the crystal may be unstable against one.", "The hull is built from a list of measured and predicted phases of these elements, in the same method. Most of those were relaxed by a learned potential and then loosely by DFT, which in a few left the potential's cell as it was.", "In our tests the cohesive energies of 22 transition metals missed by 0.4 eV per atom on average, and a compound carries its elements' errors in proportion.", "The states at the Fermi level are averaged over about 0.1 eV.", "The formation energy is relative to fcc Pd (ferromagnetic in r²SCAN, unlike the real metal; the moments lower that metal by about 10 meV per Pd atom) and trigonal Se."], "values": {"formation_energy_eV_per_atom": -0.216, "energy_above_hull_meV_per_atom": 110, "cohesive_energy_eV_per_atom": 3.27, "band_gap_eV": 0.0, "states_at_fermi_level_per_eV_per_atom": 0.57, "unenhanced_sommerfeld_coefficient_mJ_per_K2_per_mol_of_atoms": 1.35, "density_g_per_cm3": 7.04, "volume_Å3_per_atom": 20.78, "magnetic_order": "none", "dimensions_of_bonding": 3, "is_polar": false, "nearest_neighbours_Å": {"Se–Se": 2.49, "Pd–Se": 2.57}, "neighbours": {"Pd": "6 Se (4 at 2.57 and 2 at 2.66 Å) [PdSe₆ octahedron, angles 80 to 108°]", "Se": "1 Se at 2.49 Å and 3 Pd (2 at 2.57 and 1 at 2.66 Å)"}, "lowest_mixture_of_other_formulas": [{"formula": "Pd3Se8", "space_group": "R-3", "share_of_atoms": 0.524, "formation_energy_eV_per_atom": -0.234, "structure_is_from": "Alexandria"}, {"formula": "Pd2Se3", "space_group": "Pmmn", "share_of_atoms": 0.476, "formation_energy_eV_per_atom": -0.341, "structure_is_from": "OQMD"}], "energy_above_that_mixture_meV_per_atom": 69}, "measured": ["Measured on PdSe2 (distorted pyrite-type orthorhombic, Pbca): band gap 0.4 eV.", "Measured on PdSe2 (orthorhombic, Pbca): band gap 0.4 eV (polycrystal, thermal gap, p-type).", "Measured on PdSe2 (layered pentagonal, Pbca): band gap 0.49 eV (300 K, photoconductor spectral response).", "Measured on PdSe2 (distorted pyrite-type orthorhombic, Pbca): density 6.77 g/cm³.", "Measured on PdSe2 (Pbca): volume 21.20 Å³/atom (diffraction)."], "structure": {"cell": {"a": 5.007, "b": 7.26, "c": 6.86}, "sites": [["Pd", "4c", 0, 0.143, 0.25], ["Se", "8d", 0.199, 0.4087, 0.049]], "relaxed_in": "r²SCAN", "before_relaxation": {"source": "a calculated one from the Open Quantum Materials Database", "space_group": "Pbcn", "cell": {"a": 5.02, "b": 7.275, "c": 6.893}, "sites": [["Pd", "4c", 0, 0.1437, 0.25], ["Se", "8d", 0.2053, 0.4096, 0.0531]]}}, "notes_on_the_results": {"notes": ["Through its 6 Se, Pd shares edges with 2 Pd, and corners with 8 Pd (Pd–Se–Pd 115 to 123°).", "The crystal lies 110 meV per atom above another structure of this formula, a measured one (COD 1539273) in space group Pbca. That structure has a formation energy of −0.325 eV per atom and 23.1 Å³ per atom, and is listed with 12 atoms in its primitive cell. On its own mesh of k-points, that structure's gap is 0.4 eV in r²SCAN (a full calculation, which looks between those k-points, may find it up to 1 eV narrower, or closed).", "No lower state came from starting with parallel or opposed spins."]}, "run_times": {"relaxation_and_ground_state": ["The learned potential PET-MAD, first guess at the structure, which DFT may not use (12 atoms): 9 s on 4 vCPUs (Intel Xeon).", "r²SCAN single point, 4 runs (12 atoms): from 9 s (48 k-points, spin-polarised) to 24 s (350 k-points) on 4 vCPUs (AMD EPYC), summing to 56 s.", "r²SCAN single point, 8 runs (spin-polarised, light settings): from 5 s to 16 s (both of those: 12 atoms, 175 k-points) on 16 vCPUs, summing to 84 s.", "r²SCAN relaxation (12 atoms, 160 k-points, 5 steps): 7 s on 16 vCPUs (AMD EPYC).", "r²SCAN single point with band energies (12 atoms, 200 k-points, bands at 176 k-points): 9 s on 16 vCPUs (AMD EPYC).", "Together these used 31 vCPU-minutes."]}}